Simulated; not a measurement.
{"formula": "Mo2SeS3", "space_group": "P3m1", "property": "point defect", "of": {"defect": "Re on Mo's site", "site": ["Mo", "1b", "1/3", "2/3", 0.4899]}, "method": {"name": "HSE06 supercell at one k-point, with the atoms held where r²SCAN+rVV10 left them after a search in PBEsol, and corrected for its size", "program": "VASP 6.6.1, with our DFT code for the band gap and the permittivities, and pydefect 0.10.1 for the correction", "known_error": "Twenty donors' levels were 0.13 eV from measured ones on average, but the eight deeper than 0.1 eV were 0.3 off and the worst 1.2."}, "notes": ["Charges from +3 to −1 were calculated, in a supercell of 54 atoms whose images lie 9.6 Å apart. There, at one mean-value k-point, away from Γ, VASP relaxed 16 defect structures with PBEsol, and then, with r²SCAN+rVV10, the best at each charge that the defect held. A relaxation stops, often at its first step in the second functional, once it is predicted to gain under 4 meV more in the first or 8 meV in the second, and that gain is counted. One that runs out of steps may have up to 50 meV left. The size correction (after Kumagai and Oba) uses a static permittivity of 6.1 to 15.4 by axis. Of two sites it is on the one that is lowest at a charge of +3, by 0.08 eV in PBEsol. Its other charges were started only there, and on another site its levels may differ."], "caution": "Some of these results are doubtful; see the notes after them.", "structure": {"cell": {"a": 3.205, "c": 12.595}, "sites": [["Mo", "1a", 0, 0, 0], ["Mo", "1b", "1/3", "2/3", 0.4899], ["Se", "1a", 0, 0, 0.6252], ["S", "1a", 0, 0, 0.3682], ["S", "1b", "1/3", "2/3", 0.1228], ["S", "1b", "1/3", "2/3", 0.8773]], "relaxed_in": "r²SCAN+rVV10", "starting_structure": "a calculated one from the Materials Project"}, "values": {"stable_charges": null, "transition_levels": null}, "ground_state": {"method": "r²SCAN+rVV10", "program": "our DFT code", "energy_above_hull_meV_per_atom": 7, "magnetic_order": "none"}, "notes_on_the_results": {"notes": ["VASP then ran HSE06 on four of the defect's structures and on the perfect cell, with the atoms held. Those are the states that were stable in r²SCAN or might become so, and the hybrid hasn't tested any other charge. The valence-band top is the perfect cell's highest level, moved by r²SCAN's step from its k-point to the true top, and the gap of 1.2 eV is HSE06's by our DFT code.", "Its levels in HSE06 aren't settled, since not every run finished soundly.", "Counting from the valence-band top, the study from r²SCAN+rVV10's energies, in the same gap, has (+1/0) at 1.00 eV. That study's energy at a charge of 0 isn't plain r²SCAN's, whose self-interaction tends to spread a carrier. The trapped electron's energy is taken from its orbital, as calculated in the same structure without that carrier. Not all of that study's levels are settled.", "These further numbers aren't settled. By HSE06's own states, at +1 and −1, the charge is +1 throughout the gap.", "The remaining notes are on the crystal's structure and ground state.", "An estimate puts this formula's other structure higher. It rests on a stored DFT result in our DFT code's r²SCAN, shifted by a fit to the scale of our DFT code's r²SCAN+rVV10. Only the shift depends on a structure that a learned potential relaxed.", "At its size, the gap in r²SCAN+rVV10 is typically 20 to 40% too narrow, by our tests, and can be under half the real one."]}, "run_times": {"this_property": ["Our DFT code, r²SCAN single point, 2 runs (6 atoms): 5 s (98 k-points) and 9 s (432 k-points) on 4 vCPUs (Intel Xeon).", "Our DFT code, r²SCAN single point with band energies, 3 runs (6 atoms, 225 k-points): from 6 s (bands at 4 k-points) to 17 s (bands at 179 k-points) on 4 vCPUs, summing to 31 s.", "Our DFT code, HSE06 single point with band energies (6 atoms, 225 k-points, bands at 2 k-points): 55 s on 16 vCPUs (AMD EPYC).", "Our DFT code, HSE06 single point (6 atoms, 225 k-points): 40 s on 16 vCPUs (AMD EPYC).", "Our DFT code, r²SCAN DFPT Γ-point phonons, permittivity and Born charges with their ground state (6 atoms, 225 k-points, 225-point k-mesh for the density and further k-points of its own for the field's response): 19 s on 16 vCPUs (AMD EPYC).", "pydefect, finite-size charge corrections, 24 runs: 2 to 5 s each on 4 vCPUs (AMD EPYC), summing to 65 s.", "Its runs, timed or not, include those on the perfect crystal, and the semilocal search for the defect's structures."]}}